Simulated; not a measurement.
{"formula": "LaFeAsO", "space_group": "P4/nmm", "property": "phonon spectrum", "method": {"name": "harmonic phonons by finite displacements in r²SCAN", "program": "The DFT code for the forces and phonopy 4.13 for the interpolation, with our own scripts for the force constants and sums", "known_error": "In our tests of r²SCAN on magnetic insulators, mostly with a U, the highest optical frequency at Γ, without any longitudinal shift, was typically 1% from the measured one and at worst 35% (17 crystals), and the entropy, which lacks the spins' part, up to 22% too low (4)."}, "notes": ["The force constants are from frozen waves at 6 distinct wavevectors, on a superlattice that is at least 8 Å across.", "Its magnetic state has less symmetry than its space group, as has any distortion that comes with it, which can split modes, and where it makes two kinds of one named point, the softer is listed.", "The LO–TO splitting is from Born charges and ε∞ found by perturbation theory with PBEsol+U, on the crystal as relaxed in PBEsol+U, with a U of 3.5 eV on Fe, so the longitudinal modes and the highest frequency are less sure than the rest.", "The optical frequencies at Γ are without the shift of the longitudinal modes.", "On a superlattice under 10 Å across the displacements may be off by 5% or more, since it has few of the long waves on which they rest.", "The sums over the modes are given whether or not the crystal survives to each temperature, and leave out anharmonicity, thermal expansion and the spins' part.", "An instability between the calculated wavevectors could be missed, as could a weak one to a uniform strain.", "The Debye temperature is that of a Debye spectrum with the same mean frequency, and can lie far from the usual one, which rests on the sound waves.", "The dispersion's lines are in the reciprocal axes of the conventional cell, and run from Γ up to the wave that doubles the primitive cell. A point with * is interpolated, which is least sure for the lowest branches, and can make a real mode imaginary. At ζ = 0 the longitudinal modes have their shift for that direction. On a superlattice under 10 Å across, a low mode with * can be off by half or more, as one was in our test of HfVGe. The moments make some equivalent directions unlike. Each line is only one of those, and its indices don't say which.", "The remaining notes are on the crystal's structure and ground state.", "In square sheets of Fe in tetrahedra, r²SCAN gives moments that are too large, and often a gap. Real crystals with such sheets are mostly metals, with smaller moments or, as in FeSe and LiFeAs, no magnetic order.", "r²SCAN can choose the wrong magnetic order, or give one to a crystal that really has none."], "caution": "The crystal's structure or ground state is in some doubt; see the notes after the results.", "structure": {"origin_choice": 2, "cell": {"a": 4.06, "c": 8.882}, "sites": [["La", "2c", 0.25, 0.25, 0.3616], ["Fe", "2a", 0.75, 0.25, 0], ["As", "2c", 0.25, 0.25, 0.8454], ["O", "2b", 0.75, 0.25, 0.5]], "relaxed_in": "r²SCAN", "starting_structure": "a measured one from the Crystallography Open Database"}, "values": {"has_imaginary_modes": false, "highest_frequency_cm-1": 536, "optical_frequencies_at_gamma_cm-1": [66, 69, 69, 92, 120, 120, 135, 170, 198, 205, 214, 232, 245, 250, 264, 301, 309, 311, 424, 430, 449], "highest_longitudinal_frequency_at_gamma_cm-1": 528, "frequencies_at_zone_boundary_cm-1": {"Z": [38, 43, 50, 50, 67, 72, 77, 120, 126, 131, 183, 199, 200, 214, 232, 245, 254, 264, 301, 309, 311, 424, 449, 536], "X": [84, 84, 92, 92, 101, 101, 103, 103, 152, 152, 186, 186, 213, 213, 233, 233, 249, 249, 323, 323, 376, 376, 463, 463], "R": [86, 86, 91, 91, 98, 98, 103, 103, 153, 153, 187, 187, 214, 214, 232, 232, 249, 249, 323, 323, 376, 376, 463, 463], "M": [92, 99, 117, 120, 120, 121, 127, 131, 152, 176, 190, 201, 205, 207, 222, 238, 240, 262, 283, 285, 286, 287, 518, 531], "A": [94, 100, 118, 120, 120, 121, 128, 130, 152, 175, 190, 201, 205, 205, 223, 238, 239, 263, 283, 285, 287, 287, 519, 531]}, "dispersion_cm-1": {"(ζ, 0, 0)": {"ζ = 0": [0, 0, 0, 66, 69, 78, 91, 120, 120, 135, 170, 198, 205, 216, 232, 246, 250, 264, 301, 310, 337, 424, 430, 449], "ζ = 1/8*": [25, 30, 51, 73, 73, 85, 88, 119, 131, 139, 169, 188, 197, 220, 232, 248, 249, 262, 303, 315, 363, 389, 425, 451], "ζ = 1/4*": [52, 57, 80, 81, 84, 91, 99, 117, 135, 164, 169, 174, 195, 225, 230, 244, 250, 255, 313, 330, 337, 407, 417, 459], "ζ = 3/8*": [77, 77, 84, 91, 93, 97, 107, 112, 142, 162, 179, 182, 201, 224, 229, 239, 249, 251, 320, 323, 352, 399, 443, 466], "ζ = 1/2": [84, 84, 92, 92, 101, 101, 103, 103, 152, 152, 186, 186, 213, 213, 233, 233, 249, 249, 323, 323, 376, 376, 463, 463]}, "(ζ, ζ, 0)": {"ζ = 0": [0, 0, 0, 66, 69, 77, 91, 120, 120, 135, 170, 198, 205, 214, 232, 248, 250, 264, 301, 309, 338, 424, 430, 449], "ζ = 1/8*": [28, 42, 68, 76, 77, 86, 99, 128, 130, 143, 169, 183, 190, 221, 232, 246, 254, 258, 277, 325, 353, 377, 407, 464], "ζ = 1/4*": [64, 79, 81, 93, 95, 102, 123, 141, 144, 169, 176, 176, 178, 229, 232, 237, 241, 258, 260, 280, 327, 362, 444, 494], "ζ = 3/8*": [85, 100, 100, 105, 113, 116, 129, 140, 160, 161, 185, 195, 198, 218, 226, 235, 238, 261, 262, 276, 310, 312, 498, 520], "ζ = 1/2": [92, 99, 117, 120, 120, 121, 127, 131, 152, 176, 190, 201, 205, 207, 222, 238, 240, 262, 283, 285, 286, 287, 518, 531]}, "(0, 0, ζ)": {"ζ = 0": [0, 0, 0, 66, 69, 69, 112, 120, 120, 135, 170, 198, 205, 214, 232, 245, 254, 264, 301, 309, 311, 424, 449, 528], "ζ = 1/8*": [11, 12, 19, 64, 68, 70, 109, 120, 120, 135, 172, 199, 204, 214, 232, 245, 254, 264, 301, 309, 311, 424, 449, 530], "ζ = 1/4*": [22, 24, 37, 59, 63, 71, 100, 120, 122, 134, 177, 199, 203, 214, 232, 245, 254, 264, 301, 309, 311, 424, 449, 532], "ζ = 3/8*": [32, 35, 54, 54, 56, 72, 87, 120, 124, 132, 181, 199, 201, 214, 232, 245, 254, 264, 301, 309, 311, 424, 449, 535], "ζ = 1/2": [38, 43, 50, 50, 67, 72, 77, 120, 126, 131, 183, 199, 200, 214, 232, 245, 254, 264, 301, 309, 311, 424, 449, 536]}}, "density_of_states": {"bin_width_cm-1": 40, "percent_of_modes": [1, 7, 20, 11, 14, 14, 10, 6, 6, 3, 2, 4, 3, 0]}, "mean_frequency_cm-1": 211, "mean_frequency_by_element_cm-1": {"La": 134, "Fe": 182, "As": 160, "O": 369}, "debye_temperature_of_the_mean_frequency_K": 406, "widest_gap_cm-1": 0, "zero_point_energy_meV_per_atom": 39.3, "vibrational_free_energy_meV_per_atom": {"50 K": 39, "100 K": 36, "200 K": 20, "298 K": -7, "600 K": -128, "1000 K": -348}, "vibrational_entropy_J_per_K_mol_atoms": {"50 K": 2.8, "100 K": 9.4, "200 K": 21.2, "298 K": 29.8, "600 K": 46.2, "1000 K": 58.8}, "isochoric_heat_capacity_J_per_K_mol_atoms": {"50 K": 5.9, "100 K": 13.4, "200 K": 20.2, "298 K": 22.5, "600 K": 24.3, "1000 K": 24.7}, "isochoric_specific_heat_at_298_K_J_per_g_K": 0.315, "mean_on_site_force_constant_N_per_m": {"La": 177, "Fe": 124, "As": 132, "O": 136}, "rms_displacement_along_one_axis_at_298_K_Å": {"La": 0.076, "Fe": 0.09, "As": 0.086, "O": 0.084}, "rms_displacement_along_one_axis_at_0_K_Å": {"La": 0.033, "Fe": 0.045, "As": 0.042, "O": 0.057}, "rms_displacement_by_axis_at_298_K_Å": {"La": {"c": 0.082, "perpendicular to c": 0.072}, "Fe": {"c": 0.09, "perpendicular to c": 0.09}, "As": {"c": 0.089, "perpendicular to c": 0.085}, "O": {"c": 0.098, "perpendicular to c": 0.077}}}, "measured": ["The measured highest infrared-active phonon that isn't an LO mode is 438 cm⁻¹, by far-infrared reflectivity, on a polycrystal (quoted by Hu et al., arXiv:0902.0435, 2009).", "A measured frequency includes anharmonicity, which a harmonic one leaves out, and a mode that the measurement doesn't see can lie higher.", "Measured: Debye temperature 320 K (in the orthorhombic, antiferromagnetic phase, from the low-temperature heat capacity, on single crystals).", "Measured: highest zone-centre phonon 438 cm⁻¹ (powder, far-infrared reflectivity)."], "ground_state": {"method": "r²SCAN", "program": "dft", "energy_above_hull_meV_per_atom": 0, "magnetic_order": "antiferromagnetic"}, "notes_on_the_results": {"notes": ["The zone's boundary is listed only where a wave doubles the cell. The softest mode there has 74% of its kinetic energy on La and 10% on As, and moves the atoms mostly perpendicular to c.", "The spectrum has no gap wider than 6 cm⁻¹.", "The forces are those of its calculated antiferromagnetic order at 0 K.", "The remaining notes are on the crystal's structure and ground state.", "In its magnetic order, a distortion strains the crystal by up to 1.1%, which is averaged out in the structure that is given."]}, "run_times": {"this_property": ["r²SCAN single point, 35 runs (spin-polarised): from 17 s (16 atoms, 192 k-points) to 3.4 min (32 atoms, 96 k-points) on 16 vCPUs (AMD EPYC), summing to 63 min.", "PBEsol+U single point, 3 runs (16 atoms, spin-polarised): from 9 s (32 k-points) to 24 s (147 k-points) on 4 vCPUs (AMD EPYC), summing to 43 s.", "PBEsol+U single point (16 atoms, 192 k-points, spin-polarised): 14 s on 16 vCPUs (AMD EPYC).", "PBEsol+U search for the lowest filling of the orbitals (16 atoms, 9 k-points, spin-polarised, light settings): 12 s on 4 vCPUs (AMD EPYC).", "PBEsol+U relaxation (16 atoms, 64 k-points, spin-polarised, 5 steps): 11 s on 16 vCPUs (AMD EPYC).", "PBEsol+U single point with band energies, 3 runs (16 atoms, 147 k-points, spin-polarised): from 12 s to 31 s (both of those: bands at 30 k-points) on 16 vCPUs, summing to 65 s.", "PBEsol+U DFPT permittivity and Born charges with their ground state, 2 runs (16 atoms, spin-polarised): 14 min (147 k-points, 384-point k-mesh for the field's response in a reduced basis) and 51 min (540 k-points, 2,160-point k-mesh for the field's response in a reduced basis) on 32 vCPUs.", "phonopy, phonon spectrum and thermal properties from given force constants (8 atoms): 3 s on 4 vCPUs (AMD EPYC).", "phonopy, phonon density of states from given force constants (8 atoms): 2 s on 4 vCPUs (AMD EPYC).", "phonopy, phonon dispersion from given force constants (8 atoms): 2 s on 4 vCPUs (AMD EPYC).", "Together these used 52 vCPU-hours."]}}